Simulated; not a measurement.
{"material": "amorphous SiO₂/largely crystalline HfO₂ with an oxide layer of 75% Ge and 25% Po", "family": "dipole layers between amorphous silica and largely crystalline hafnia", "design": {"dopant": "Po", "codopant": "Ge", "share": 75}, "added_cations_1e14_per_cm2": {"Ge": 5.44, "Po": 1.81}, "method": "Learned potentials made this structure. NEP89 quenched the two films, and PET-MAD relaxed them, and then, with every mass set to 25 u, melted the middle of the stack at 5000 K, held it at 3200 K for 4.5 ps, cooled it to 1400 K in 9 ps and then to 100 K, and relaxed it. r²SCAN at 500 eV (PAW, Γ point, dipole correction) then relaxed it for up to 12 steps, towards 0.12 eV/Å. Atoms tagged 0 stayed where the potentials put them, and those tagged 2 moved as one body. The undoped stacks' and crystalline oxides' values were calculated beforehand in the DFT code, with the same PAW files. A threshold shift is the vacuum step of a blank, which is the same stack with a layer of HfO₂, less this stack's.", "check_against_measurements": "This method missed its check: for six elements, differences between mean shifts were 0.32 V off, where 0.25 was allowed and predicting no change gives 0.44. That supports a large change's direction, and not its size. The other quantities are unchecked. No measured shift was compared for Ge. No measured shift was compared for Po.", "limits": "There is no silicon channel, gate metal or fixed charge, and the layer was put at the interface by hand. The potentials have no explicit long-range electrostatics. PET-MAD's energies favour large dipoles more than r²SCAN's do, so it probably exaggerates differences between layers. The slab's free faces can set its gap. The melt's height is fixed by an assumed volume for each oxide, which the added thickness mostly repeats.", "note": "This is one small glass. Its step scatters from glass to glass by 0.6 to 1.2 V, depending on the layer, so only the mean of many is a prediction. A state's shares are as the DFT code divides it among the atoms, and another division would give other shares.", "zero_of_the_shifts": "The blank only adds HfO₂ to HfO₂, which should shift nothing, yet its vacuum step lies 0.26 ± 0.05 V from that of the stack with no layer, for an unknown cause. So the zero of these shifts is unsure by about that much, and those from the blank were mostly more negative than the measured ones.", "threshold_shift_of_all_cells_V": {"mean": -0.609, "standard_error": 0.074, "cells": 126, "mean_from_the_stack_with_no_layer": -0.348}, "r2SCAN": {"vacuum_step_hafnia_less_silica_eV": 0.131, "slab_gap_eV": 2.741, "highest_filled_state_shares": {"O": 0.96, "Si": 0.0, "Hf": 0.04, "Ge": 0.0, "Po": 0.0}, "lowest_empty_state_shares": {"O": 0.47, "Si": 0.04, "Hf": 0.01, "Ge": 0.02, "Po": 0.45}, "threshold_shift_V": -1.96, "largest_force_left_eV_per_angstrom": 0.08, "dopants": {"Ge": {"effective_coordination_number": 3.97, "oxygen_bond_angstrom": 1.748, "share_of_its_oxygens_on_Si": 0.26, "share_of_its_oxygens_on_Hf": 0.53}, "Po": {"effective_coordination_number": 3.69, "oxygen_bond_angstrom": 2.083, "share_of_its_oxygens_on_Si": 0.5, "share_of_its_oxygens_on_Hf": 0.5}}, "Si_O_Si_bridges": 41, "oxygens_on_one_Si": 14, "O_O_bonds": 0}, "structure_from_the_learned_potentials": {"cell_angstrom": [10.5, 10.5, 29.0], "elements": "O O Si O O Si O O O O Si Si O Si O O Si Si Si O Si O O O Si Si O O O O Si Si O O O O Si O O O O O Si O Si Si O Si O O O O Si O O O O O O O O Si O Si Si Si O O Si O O O O O Hf O O O O O O Hf Hf Hf Hf O Hf Hf O O O O O O O Hf O Hf O O O O O O Hf O Hf Hf O O Hf O Hf O O O O O Hf Hf Hf O O Hf O O O Hf O O O Hf Hf O O Hf O O O O Hf Hf O O O O Ge O Ge O Ge O Ge O Ge O O O O Po O Po Ge O O O O O", "tags": "100111001101111001110010100101000110100000010100001100010110011111110101211221212111122111112222212112211222112221221111111122221112212212112222111111111111111111111111", "positions_angstrom": [[1.546, 5.526, 11.722], [4.109, 6.675, 7.296], [1.584, 4.051, 7.82], [9.259, 9.526, 11.899], [6.653, 5.631, 11.074], [2.501, 5.505, 10.394], [2.352, 7.379, 5.543], [8.678, 5.124, 7.437], [3.33, 1.914, 10.027], [8.797, 3.426, 9.514], [1.629, 8.667, 6.264], [8.004, 5.742, 11.931], [0.54, 7.982, 12.919], [1.896, 8.419, 9.472], [7.535, 6.198, 13.409], [1.655, 8.47, 7.89], [7.398, 9.168, 8.353], [0.559, 7.37, 14.426], [8.01, 10.358, 11.296], [2.597, 3.75, 13.561], [3.836, 0.393, 6.121], [2.869, 3.189, 7.352], [2.086, 7.261, 14.994], [0.127, 3.354, 7.655], [3.737, 4.35, 14.512], [7.943, 5.652, 6.073], [7.91, 9.407, 5.253], [2.624, 7.039, 9.875], [6.96, 10.434, 7.432], [2.85, 9.723, 9.773], [5.672, 6.67, 7.716], [6.789, 10.482, 5.812], [5.194, 10.15, 5.571], [0.508, 8.445, 10.313], [10.371, 8.45, 15.451], [5.534, 3.272, 6.478], [10.079, 8.165, 11.615], [0.074, 8.82, 5.776], [6.182, 8.06, 8.412], [6.534, 6.389, 6.385], [7.602, 4.289, 5.2], [2.514, 9.981, 5.869], [3.943, 3.288, 6.122], [5.247, 0.558, 10.08], [9.007, 8.393, 5.978], [10.442, 8.017, 17.044], [3.984, 0.674, 7.727], [2.973, 6.073, 6.29], [8.116, 2.613, 7.103], [3.692, 1.853, 5.368], [0.148, 2.707, 11.43], [1.797, 4.477, 9.374], [9.042, 3.619, 7.951], [3.614, 4.779, 5.468], [7.008, 1.477, 5.167], [4.882, 5.156, 13.682], [8.846, 6.849, 5.426], [4.051, 5.09, 10.66], [7.282, 2.126, 16.383], [8.65, 8.45, 7.577], [5.913, 5.393, 8.684], [3.768, 0.476, 9.31], [4.757, 2.122, 12.296], [9.095, 2.883, 10.996], [4.84, 2.041, 10.694], [5.573, 4.858, 10.162], [9.806, 1.301, 15.214], [5.783, 3.244, 10.175], [7.038, 2.917, 5.937], [7.742, 9.674, 9.842], [1.665, 5.462, 7.042], [2.999, 1.017, 14.295], [0.522, 6.021, 23.826], [6.763, 2.696, 19.125], [3.291, 3.915, 19.503], [8.162, 7.762, 21.818], [5.441, 0.767, 22.013], [4.246, 3.08, 17.637], [8.206, 2.51, 23.772], [1.916, 5.155, 18.554], [0.516, 2.521, 23.831], [3.762, 1.414, 16.282], [9.162, 5.117, 16.131], [2.314, 6.378, 16.97], [6.179, 3.583, 17.338], [0.514, 9.524, 23.833], [6.914, 4.262, 23.399], [5.207, 7.143, 19.267], [9.717, 9.66, 20.228], [8.326, 1.454, 11.147], [3.423, 9.784, 16.173], [1.591, 2.832, 19.556], [8.162, 4.259, 21.814], [8.206, 9.507, 23.778], [5.441, 4.267, 22.009], [1.664, 7.772, 23.404], [0.191, 0.769, 22.015], [3.205, 9.397, 18.285], [2.912, 7.778, 21.817], [3.813, 7.366, 17.805], [5.5, 0.628, 14.755], [8.162, 0.758, 21.819], [5.441, 7.77, 22.011], [9.66, 2.657, 20.143], [5.744, 1.032, 19.574], [0.189, 7.771, 22.017], [4.326, 2.517, 22.298], [6.912, 7.762, 23.402], [7.1, 6.73, 19.94], [6.904, 4.661, 15.696], [1.662, 0.772, 23.407], [8.211, 6.006, 23.772], [9.577, 2.516, 22.301], [6.984, 10.038, 19.768], [5.765, 2.515, 23.826], [2.957, 9.523, 23.777], [4.354, 2.383, 20.256], [0.139, 6.349, 17.044], [7.6, 4.781, 19.78], [8.143, 8.527, 19.557], [0.076, 4.148, 19.044], [7.307, 9.252, 15.103], [9.204, 8.528, 17.875], [0.326, 0.852, 19.759], [2.912, 4.27, 21.813], [2.962, 6.022, 23.768], [2.96, 2.525, 23.775], [9.579, 6.016, 22.3], [1.453, 8.322, 17.593], [9.521, 5.596, 20.08], [0.059, 3.596, 17.002], [9.575, 9.518, 22.304], [6.911, 0.762, 23.404], [5.918, 5.184, 18.464], [5.768, 6.015, 23.823], [4.329, 6.018, 22.295], [10.406, 5.895, 14.424], [0.191, 4.266, 22.015], [8.48, 4.483, 18.009], [4.424, 9.006, 19.854], [1.667, 4.269, 23.402], [4.325, 9.519, 22.302], [5.764, 9.515, 23.83], [2.912, 0.776, 21.82], [3.255, 5.005, 15.87], [6.536, 8.236, 17.922], [5.601, 2.069, 13.775], [1.973, 10.475, 19.26], [0.194, 1.852, 16.65], [8.701, 4.244, 11.912], [6.121, 9.675, 13.911], [9.088, 6.862, 11.43], [6.986, 7.966, 16.284], [4.67, 3.002, 15.008], [6.267, 5.816, 14.546], [10.058, 0.949, 17.958], [4.622, 0.49, 17.972], [9.191, 3.757, 14.672], [7.298, 2.313, 13.568], [0.648, 4.144, 12.957], [5.636, 7.181, 15.421], [2.794, 9.55, 14.233], [8.332, 2.281, 15.019], [6.801, 10.186, 12.385], [1.912, 1.666, 16.638], [4.12, 5.768, 20.193], [4.614, 8.892, 13.469], [8.261, 6.852, 16.04]]}, "structure_after_r2SCAN": {"cell_angstrom": [10.5, 10.5, 29.0], "elements": "O O Si O O Si O O O O Si Si O Si O O Si Si Si O Si O O O Si Si O O O O Si Si O O O O Si O O O O O Si O Si Si O Si O O O O Si O O O O O O O O Si O Si Si Si O O Si O O O O O Hf O O O O O O Hf Hf Hf Hf O Hf Hf O O O O O O O Hf O Hf O O O O O O Hf O Hf Hf O O Hf O Hf O O O O O Hf Hf Hf O O Hf O O O Hf O O O Hf Hf O O Hf O O O O Hf Hf O O O O Ge O Ge O Ge O Ge O Ge O O O O Po O Po Ge O O O O O", "tags": "100111001101111001110010100101000110100000010100001100010110011111110101211221212111122111112222212112211222112221221111111122221112212212112222111111111111111111111111", "positions_angstrom": [[1.666, 5.446, 11.747], [4.109, 6.675, 7.296], [1.584, 4.051, 7.82], [9.381, 9.468, 11.889], [6.761, 5.599, 11.047], [2.577, 5.467, 10.399], [2.352, 7.379, 5.543], [8.678, 5.124, 7.437], [3.445, 1.847, 10.097], [8.84, 3.406, 9.516], [1.629, 8.667, 6.264], [8.119, 5.678, 11.912], [0.684, 7.897, 12.911], [1.976, 8.38, 9.459], [7.692, 6.117, 13.401], [1.655, 8.47, 7.89], [7.398, 9.168, 8.353], [0.809, 7.196, 14.381], [8.132, 10.297, 11.279], [2.808, 3.611, 13.535], [3.836, 0.393, 6.121], [2.869, 3.189, 7.352], [2.341, 7.05, 14.915], [0.127, 3.354, 7.655], [3.993, 4.138, 14.475], [7.943, 5.652, 6.073], [7.91, 9.407, 5.253], [2.696, 6.989, 9.84], [6.96, 10.434, 7.432], [2.962, 9.658, 9.758], [5.672, 6.67, 7.716], [6.789, 10.482, 5.812], [5.194, 10.15, 5.571], [0.611, 8.404, 10.322], [10.652, 8.247, 15.451], [5.534, 3.272, 6.478], [10.201, 8.099, 11.629], [0.074, 8.82, 5.776], [6.182, 8.06, 8.412], [6.534, 6.389, 6.385], [7.602, 4.289, 5.2], [2.514, 9.981, 5.869], [3.943, 3.288, 6.122], [5.369, 0.508, 9.995], [9.007, 8.393, 5.978], [10.774, 7.797, 17.033], [3.984, 0.674, 7.727], [2.973, 6.073, 6.29], [8.116, 2.613, 7.103], [3.692, 1.853, 5.368], [0.23, 2.657, 11.416], [1.843, 4.458, 9.372], [9.042, 3.619, 7.951], [3.614, 4.779, 5.468], [7.008, 1.477, 5.167], [5.135, 4.964, 13.659], [8.846, 6.849, 5.426], [4.126, 5.056, 10.676], [7.634, 1.92, 16.381], [8.65, 8.45, 7.577], [5.913, 5.393, 8.684], [3.85, 0.437, 9.316], [5.062, 1.994, 12.278], [9.185, 2.839, 10.991], [4.993, 1.971, 10.678], [5.645, 4.835, 10.168], [10.143, 1.092, 15.178], [5.86, 3.222, 10.139], [7.038, 2.917, 5.937], [7.822, 9.625, 9.832], [1.665, 5.462, 7.042], [3.327, 0.812, 14.269], [0.916, 5.833, 23.82], [7.124, 2.453, 19.125], [3.651, 3.731, 19.538], [8.556, 7.574, 21.812], [5.836, 0.579, 22.007], [4.6, 2.872, 17.59], [8.6, 2.323, 23.766], [2.28, 4.964, 18.53], [0.91, 2.333, 23.826], [4.102, 1.222, 16.287], [9.454, 4.905, 16.137], [2.653, 6.182, 16.967], [6.533, 3.372, 17.37], [0.909, 9.336, 23.827], [7.308, 4.074, 23.393], [5.56, 6.975, 19.295], [10.094, 9.456, 20.217], [8.422, 1.393, 11.101], [3.76, 9.555, 16.162], [1.961, 2.648, 19.552], [8.556, 4.072, 21.808], [8.6, 9.32, 23.772], [5.835, 4.079, 22.003], [2.058, 7.584, 23.398], [0.585, 0.581, 22.01], [3.552, 9.199, 18.289], [3.306, 7.59, 21.811], [4.144, 7.158, 17.834], [5.807, 0.434, 14.768], [8.556, 0.571, 21.814], [5.835, 7.582, 22.005], [10.034, 2.476, 20.118], [6.092, 0.797, 19.595], [0.583, 7.584, 22.011], [4.72, 2.33, 22.293], [7.306, 7.575, 23.396], [7.445, 6.517, 19.963], [7.198, 4.432, 15.659], [2.056, 0.584, 23.401], [8.605, 5.818, 23.767], [9.971, 2.328, 22.295], [7.342, 9.803, 19.79], [6.159, 2.327, 23.82], [3.351, 9.335, 23.771], [4.743, 2.217, 20.238], [0.471, 6.125, 16.98], [7.964, 4.58, 19.798], [8.517, 8.309, 19.596], [0.446, 3.949, 19.024], [7.587, 8.991, 15.045], [9.554, 8.266, 17.901], [0.667, 0.652, 19.757], [3.307, 4.082, 21.807], [3.356, 5.834, 23.762], [3.354, 2.337, 23.769], [9.973, 5.828, 22.294], [1.791, 8.112, 17.546], [9.885, 5.392, 20.051], [0.386, 3.369, 16.978], [9.969, 9.331, 22.298], [7.305, 0.574, 23.398], [6.271, 4.969, 18.472], [6.163, 5.828, 23.817], [4.723, 5.831, 22.289], [10.64, 5.719, 14.312], [0.585, 4.079, 22.009], [8.807, 4.29, 17.99], [4.779, 8.855, 19.858], [2.061, 4.082, 23.396], [4.719, 9.331, 22.296], [6.158, 9.327, 23.824], [3.306, 0.588, 21.814], [3.529, 4.796, 15.838], [6.876, 8.034, 17.923], [5.897, 1.862, 13.759], [2.315, 10.289, 19.233], [0.521, 1.624, 16.635], [8.775, 4.176, 11.913], [6.369, 9.467, 13.913], [9.206, 6.805, 11.417], [7.279, 7.744, 16.282], [4.939, 2.803, 14.952], [6.499, 5.606, 14.569], [10.4, 0.72, 17.946], [4.958, 0.286, 17.964], [9.506, 3.55, 14.645], [7.602, 2.086, 13.574], [0.852, 4.012, 12.987], [5.892, 6.944, 15.497], [3.082, 9.363, 14.267], [8.657, 2.058, 15.008], [6.932, 10.077, 12.366], [2.238, 1.43, 16.602], [4.491, 5.586, 20.189], [4.866, 8.672, 13.514], [8.553, 6.63, 16.027]]}, "run_times": ["melt and quench of 2 cells with the learned potential PET-MAD, 64 runs (168 atoms): 3,401 to 5,595 s each on 4 vCPUs (AMD EPYC, Intel Xeon).", "r²SCAN relaxation, 128 runs (168 atoms): 415 to 2,333 s each on 16 vCPUs (AMD EPYC, Intel Xeon).", "HSE06 single point, 4 runs (168 atoms): 967 to 1,011 s each on 16 vCPUs (AMD EPYC)."]}